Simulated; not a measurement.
{"series": "Sc(CH3NC(CH3)NCH2)* → Sc* + CH3NC(CH3)NCH2*, on the clean faces of conductors", "what_changes": "the face", "about": "These values are gathered from the members' own records, and the series may have further members that aren't given here. A pair of members is compared in the methods that have both. The methods disagree on it if two put it in opposite orders, each by more than any stated margin, and it's otherwise too close to tell if one is within that margin. Signs are counted likewise. A percentage is null where the mean size is within the margin. Agreement between methods doesn't show that they're right.", "quantities": [{"quantity": "the reaction's energy, in eV", "methods_and_checks": ["Plane-wave PAW DFT. rev-vdW-DF2 made the structures and vibrations, from starts that learned potentials proposed, and r²SCAN+rVV10, optB88-vdW and RPBE are single points on those structures. optB88-vdW is close kin to rev-vdW-DF2, so their agreement shows little, and RPBE has no dispersion, so it binds large fragments too weakly. A star marks what is adsorbed. Each fragment is alone in its cell on a clean face, where a film that grows is crowded and rough. Energies are electronic, with no zero-point energy unless they say so. Against 9 binding energies of H, O and small molecules on Ru, Rh and Ir, derived from measurements, the mean absolute error was 0.33 eV (29% of the mean size) in rev-vdW-DF2, 0.49 (43%) in r²SCAN+rVV10, 0.33 (29%) in optB88-vdW and 0.29 (25%) in RPBE. In rev-vdW-DF2, all of them were too strong. RPBE's error is mostly that of NH₃ and two alkanes, which it binds too weakly or not at all. In rev-vdW-DF2, 7 differences between them of over 0.2 eV (0.61 on average) were 25% off, and 100% had the right sign. So rev-vdW-DF2 missed our pass mark (0.2 eV and 25%, with differences under 50% off and 85% right in sign). Trends between faces are barely tested. No measured case had a halogen, a precursor or a large ligand, or was on Mo or a compound. In all 26 whole reactions that were checked against tabulated enthalpies (of metal halides, carbonyls and RuO₄), all four methods put the way from the gaseous precursor to the film too far uphill, by a mean 1.6 to 1.9 eV a molecule (47% to 57% of the mean size). Their spread doesn't show this error, and how it's shared among the steps is unknown."], "members": [{"member": "Al₃Sc(111)", "rev-vdW-DF2": 0.83, "r²SCAN+rVV10": 0.89, "optB88-vdW": 0.84, "RPBE": 1.03}, {"member": "ScSi(010)", "rev-vdW-DF2": 1.33, "r²SCAN+rVV10": 1.5, "optB88-vdW": 1.31, "RPBE": 1.13}], "agreement": {"margin": 0.05, "all methods but RPBE": {"on_each_member's_sign": {"agree": 2, "disagree": 0}, "on_each_pair's_order": {"agree": 1, "disagree": 0}}, "all methods": {"on_each_member's_sign": {"agree": 2, "disagree": 0}, "on_each_pair's_order": {"agree": 1, "disagree": 0}}, "r²SCAN+rVV10 against rev-vdW-DF2": {"on_each_member's_sign": {"agree": 2, "disagree": 0}, "on_each_pair's_order": {"agree": 1, "disagree": 0}, "mean_difference": 0.115, "mean_absolute_difference_as_percent_of_the_mean_size": 10.6, "mean_absolute_difference_in_changes_between_members_as_percent_of_their_mean_size": 22.0}, "optB88-vdW against rev-vdW-DF2": {"on_each_member's_sign": {"agree": 2, "disagree": 0}, "on_each_pair's_order": {"agree": 1, "disagree": 0}, "mean_difference": -0.005, "mean_absolute_difference_as_percent_of_the_mean_size": 1.4, "mean_absolute_difference_in_changes_between_members_as_percent_of_their_mean_size": 6.0}, "RPBE against rev-vdW-DF2": {"on_each_member's_sign": {"agree": 2, "disagree": 0}, "on_each_pair's_order": {"agree": 1, "disagree": 0}, "mean_difference": 0.0, "mean_absolute_difference_as_percent_of_the_mean_size": 18.5, "mean_absolute_difference_in_changes_between_members_as_percent_of_their_mean_size": 80.0}}}, {"quantity": "the barrier, as the rise from the reactants to the highest of them, the top and the products, in eV", "methods_and_checks": ["Plane-wave PAW DFT. rev-vdW-DF2 made the structures and vibrations, from starts that learned potentials proposed, and r²SCAN+rVV10, optB88-vdW and RPBE are single points on those structures. optB88-vdW is close kin to rev-vdW-DF2, so their agreement shows little, and RPBE has no dispersion, so it binds large fragments too weakly. A star marks what is adsorbed. Each fragment is alone in its cell on a clean face, where a film that grows is crowded and rough. Energies are electronic, with no zero-point energy unless they say so. Against 15 barriers of small molecules on Ru, Rh, Ir and NiAl, derived from measurements (three are those of functionals that match molecular beams, one of them RPBE), the mean absolute error was 0.41 eV (46% of the mean size) in rev-vdW-DF2, 0.50 (55%) in r²SCAN+rVV10, 0.35 (39%) in optB88-vdW and 0.16 (18%) in RPBE. On average rev-vdW-DF2 put the 7 from the gas 0.56 eV (77%) too low, the 5 splittings on the surface 0.29 eV (31%) too low and the 3 recombinations 0.28 eV (22%) too high. In rev-vdW-DF2, 29 differences between them of over 0.2 eV (0.87 on average) were 58% off, and 86% had the right sign. So rev-vdW-DF2 missed our pass mark (0.2 eV and 25%, with differences under 50% off and 85% right in sign). RPBE met it. Trends between faces are barely tested. No measured case had a halogen, a precursor or a large ligand, or was on Mo or a silicide. In all 26 whole reactions that were checked against tabulated enthalpies (of metal halides, carbonyls and RuO₄), all four methods put the way from the gaseous precursor to the film too far uphill, by a mean 1.6 to 1.9 eV a molecule (47% to 57% of the mean size). Their spread doesn't show this error, and how it's shared among the steps is unknown."], "members": [{"member": "Al₃Sc(111)", "note": "In DFT a rough band between a minimum of the reactants and one of the products showed no saddle above both, so the top is the highest minimum on it.", "rev-vdW-DF2": 1.09, "r²SCAN+rVV10": 1.22, "optB88-vdW": 1.09, "RPBE": 1.3}, {"member": "ScSi(010)", "rev-vdW-DF2": 1.63, "r²SCAN+rVV10": 1.83, "optB88-vdW": 1.59, "RPBE": 1.56}], "agreement": {"margin": 0.05, "all methods but RPBE": {"on_each_member's_sign": {"agree": 2, "disagree": 0}, "on_each_pair's_order": {"agree": 1, "disagree": 0}}, "all methods": {"on_each_member's_sign": {"agree": 2, "disagree": 0}, "on_each_pair's_order": {"agree": 1, "disagree": 0}}, "r²SCAN+rVV10 against rev-vdW-DF2": {"on_each_member's_sign": {"agree": 2, "disagree": 0}, "on_each_pair's_order": {"agree": 1, "disagree": 0}, "mean_difference": 0.165, "mean_absolute_difference_as_percent_of_the_mean_size": 12.1, "mean_absolute_difference_in_changes_between_members_as_percent_of_their_mean_size": 13.0}, "optB88-vdW against rev-vdW-DF2": {"on_each_member's_sign": {"agree": 2, "disagree": 0}, "on_each_pair's_order": {"agree": 1, "disagree": 0}, "mean_difference": -0.02, "mean_absolute_difference_as_percent_of_the_mean_size": 1.5, "mean_absolute_difference_in_changes_between_members_as_percent_of_their_mean_size": 7.4}, "RPBE against rev-vdW-DF2": {"on_each_member's_sign": {"agree": 2, "disagree": 0}, "on_each_pair's_order": {"agree": 1, "disagree": 0}, "mean_difference": 0.07, "mean_absolute_difference_as_percent_of_the_mean_size": 10.3, "mean_absolute_difference_in_changes_between_members_as_percent_of_their_mean_size": 51.9}}}]}